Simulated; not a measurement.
{"formula": "HfCo4Al", "space_group": "F-43m", "property": "orbital make-up of the electronic states", "method": {"name": "r²SCAN, with Löwdin's projections of the states", "program": "our DFT code", "known_error": "In our tests on 61 crystals, our DFT code and VASP agreed within 0.05 eV on a centre and 1 point on a share nine times in ten, but another choice of orbitals often changes a share by 10 to 60% of itself, and typically moves a centre by 0.1 eV, or by 0.3 for an early metal's d and 0.7 for a metal's p."}, "notes": ["Our DFT code projects the states on free atoms' orbitals, made orthogonal by Löwdin's method, and our own script averages over energy, so counts and shares are approximate.", "A shell's centre is the mean energy of the middle 80% of its filled states, over all its element's atoms, and its marks are the means around their 10% and 90% points. Its count includes its share of the bonds, so a formally empty shell has one too.", "Energies are from the Fermi level, and states are counted down to −12 eV, or −17 for Hf 5d and Al 3p. A shell may have gaps between its marks, so its centre is a mean and needn't be a level. Weight in a distant band can pull a mark far out, and the centre too.", "Densities of states are of both spins, and are converged to about 5%, except beside narrow peaks and in dips. Those at the Fermi level are averaged over about 0.1 eV, so beside a steep edge they take in its tail.", "The rest of the states lies in shells that aren't named, such as most elements' outer s, or in no orbital, as between the atoms. Most metals' empty p shells aren't projected on, so their neighbours' counts and shares take in part of that weight.", "These states are calculated without spin–orbit coupling, which would split Hf 5d.", "The remaining notes are on the crystal's structure and ground state.", "r²SCAN puts the magnetic metals Cr, Fe and Co too low in energy beside many of their compounds, so one that has been made can seem unstable, most of all where that element is among its competing phases.", "r²SCAN can give a metal moments that are too large, or that the real one lacks, and can choose the wrong order."], "values": {"filled_shells": {"Hf 5d": {"electrons_per_atom": 3.3, "centre_eV": -3.06, "lower_mark_eV": -5.8, "upper_mark_eV": -0.9}, "Co 3d": {"electrons_per_atom": 7.8, "centre_eV": -2.65, "lower_mark_eV": -4.5, "upper_mark_eV": -0.8}, "Al 3p": {"electrons_per_atom": 2.5, "centre_eV": -3.9, "lower_mark_eV": -6.6, "upper_mark_eV": -1.1}}, "states_at_the_fermi_level_per_eV_per_atom": 1.07, "mean_states_per_eV_per_atom_in_ranges_from_the_fermi_level": {"−1.5 to 0 eV": 0.86, "−0.3 to 0 eV": 1.02, "0 to 0.3 eV": 0.94, "0 to 1.5 eV": 0.82}, "shares_at_the_fermi_level_percent": {"Co 3d": 82, "Hf 5d": 6, "Al 3p": 5, "the rest": 7}, "states_at_the_fermi_level_per_eV_per_atom_of_its_element": {"Hf 5d": 0.4, "Co 3d": 1.32, "Al 3p": 0.31}}, "structure": {"cell": {"a": 6.753}, "sites": [["Hf", "4a", 0, 0, 0], ["Co", "16e", 0.6253, 0.6253, 0.6253], ["Al", "4c", 0.25, 0.25, 0.25]], "relaxed_in": "r²SCAN", "starting_structure": "a calculated one from the Alexandria database"}, "ground_state": {"method": "r²SCAN", "program": "our DFT code", "energy_above_hull_meV_per_atom": 89, "magnetic_order": "ferromagnetic"}, "notes_on_the_results": {"notes": ["Within 1.5 eV of the Fermi level the density of states, per eV and atom and averaged over about 0.1 eV, is highest (1.26) at −1.35 eV. Within 1.5 eV of the Fermi level it is lowest (0.38) at +1.25 eV."]}, "run_times": {"this_property": ["Our DFT code, r²SCAN single point with density of states (6 atoms, 9×9×9 k-mesh, 17×17×17 k-mesh for the density of states, spin-polarised): 78 s on 4 vCPUs (AMD EPYC)."]}}